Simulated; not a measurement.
{"formula": "Y2Co2Ni15", "space_group": "R-3m", "property": "magnetocrystalline anisotropy and orbital moments", "method": {"name": "r²SCAN with spin–orbit coupling, in the projected form, by second variation, summed by tetrahedra, without the spins' canting", "program": "dft", "known_error": "On 20 ferromagnetic metals in our tests, given their measured structures and orders, it had the measured easy direction for 16 and the anisotropy constant within a factor of two for 10, but another order can reverse its sign. r²SCAN has no unique form for spins that can tilt. On 60 random magnets with small cells, in the DFT code but with smearing, older PAW data and coarser k-meshes, the spin–orbit part in its multicollinear form, which we trust less, differed from the projected form's by a median of 21%, and had the other sign for 6."}, "notes": ["The anisotropy field is 2K/M, the magnetic hardness is √(K/μ₀M²), and the bound on the energy product is for a coercivity as large as that field.", "The anisotropy is for 0 K, and includes the dipolar energy. We haven't tested the orbital moments against measurements.", "An element's sites are numbered as they come in the structure.", "The remaining notes are on the crystal's structure and ground state.", "r²SCAN puts the magnetic metals Cr, Fe and Co too low in energy beside many of their compounds, so one that has been made can seem unstable, most of all where that element is among its competing phases.", "r²SCAN can give a metal moments that are too large, or that the real one lacks, and can choose the wrong order."], "values": {"anisotropy_constant_MJ_per_m3": 0.27, "anisotropy_energy_meV_per_magnetic_atom": 0.023, "easy_axis": "c", "direction_is_clear_of_the_k_point_error": true, "anisotropy_field_T": 1.2, "magnetic_hardness_parameter": 1.03, "bound_on_the_energy_product_kJ_per_m3": 64, "spin_magnetisation_T": 0.57, "orbital_moments_μB": {"spins along c": {"Y": -0.007, "Co": 0.082, "Ni1": 0.043, "Ni2": 0.047, "Ni3": 0.034}, "spins along a": {"Y": -0.007, "Co": 0.081, "Ni1": 0.037, "Ni2": 0.044, "Ni3": 0.038}}}, "structure": {"cell": {"a": 8.219, "c": 11.98}, "sites": [["Y", "6c", 0, 0, 0.3412], ["Co", "6c", 0, 0, 0.0956], ["Ni", "9d", 0.5, 0, 0.5], ["Ni", "18f", 0.2937, 0, 0], ["Ni", "18h", 0.1657, 0.8343, 0.1775]], "relaxed_in": "r²SCAN", "starting_structure": "a calculated one from the Alexandria database"}, "ground_state": {"method": "r²SCAN", "program": "dft", "energy_above_hull_meV_per_atom": 29, "magnetic_order": "ferromagnetic"}, "notes_on_the_results": {"notes": ["Spin–orbit coupling is added to the collinear state by second variation. In r²SCAN the spin moments within atomic spheres are Y −0.12, Co 1.98, Ni1 0.63, Ni2 0.63, Ni3 0.58 μB. The magnetic atoms are taken to be those of Co, Ni1, Ni2 and Ni3.", "The easy axis is c. Spins at right angles to it, along a, cost 0.0232 meV per magnetic atom more, so K = 0.271 MJ/m³, to within about 0.029 from the k-points and how they are summed.", "In meV per magnetic atom, the energy along a less that along c is made of +0.0180 from spin–orbit coupling in second variation with smearing, +0.0044 from removing the smearing and +0.0009 from the dipolar fields between the atoms (without a sample's shape). Half the change in each element's spin–orbit energy is Y +0.0024, Co −0.0148, Ni +0.0307. That splits what two elements cause together equally between them, and would add up to the first part if second order were exact.", "Orbital moments are means over a site's atoms, projected on orthogonalised (Löwdin) atomic orbitals, in second variation, and positive where parallel to the atom's spin.", "The dipolar part is summed over the spin density of the run without spin–orbit coupling. It leaves out each atom's field on itself, taking an atom to be all the points that lie nearest to it.", "In its projected form, r²SCAN sees the spin density only along the direction that is being tested, so a tilt of the spins away from that direction has no exchange field. Symmetry lets the spins cant when they lie along some of these directions. The projected form leaves out the energy of that canting, which can exceed the whole anisotropy, and reverse its sign.", "The finest k-mesh has 1,400 points. The directions' energies are summed on it by tetrahedra, which have no smearing but converge more slowly with the k-mesh. The density, the spin and orbital moments and the elements' shares have a Gaussian smearing of 0.1 eV. The PAW data and the cutoff, of 561 eV, are the defaults of the DFT code."]}, "run_times": {"this_property": ["r²SCAN single point (19 atoms, 175 k-points, spin-polarised): 34 s on 8 vCPUs (Intel Xeon).", "NumPy and SciPy, dipolar sum over the spin density: 9 s on 8 vCPUs (Intel Xeon).", "r²SCAN single point with force-theorem magnetic anisotropy, continued from the converged state (19 atoms, 175 k-points, 1,400-point k-mesh for the non-self-consistent bands, spin-polarised): 4.9 min on 8 vCPUs (Intel Xeon).", "Together these used 45 vCPU-minutes."]}}